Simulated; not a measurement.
{"material": "amorphous Hf₅₇Al₃₆Zr₇ oxide", "nominal_atomic_percent": {"Al": 12.77, "Hf": 20.21, "O": 64.54, "Zr": 2.48}, "how_its_cells_were_made": "The learned potential PET-MAD-S 1.6 cooled 6 melts of about 102 atoms (starting temperature 3900 to 4500 K) at 86 to 99 K/ps, with its pressure corrected to DFT's, to 45% of their starting temperature, and then to 300 K in a few ps. VASP, in r²SCAN+rVV10 without spin, then relaxed each glass's atoms and volume at 0 K. Springs kept the hot anions from pairing. So fast a quench leaves more disorder than a real glass has, and the composition may really crystallise or unmix.", "cell": "Number 6 of 6. One cell's values scatter about the glass's.", "atoms_in_the_cell": {"Al": 14, "Hf": 21, "O": 67, "Zr": 2}, "structure": {"method": "A learned potential's quench, last relaxed in r²SCAN+rVV10 by our DFT code.", "cubic_cell_side_angstrom": 10.713, "positions_angstrom": {"Al": [[1.26, 2.61, 2.0], [6.88, 0.88, 9.85], [8.27, 2.34, 6.25], [2.14, 6.81, 9.11], [7.58, 5.25, 6.85], [1.11, 9.62, 8.92], [4.88, 5.88, 5.83], [7.59, 6.95, 4.26], [0.85, 1.75, 7.51], [6.94, 7.03, 9.26], [1.22, 8.0, 1.05], [3.86, 3.13, 1.58], [9.56, 9.18, 3.21], [0.6, 5.51, 0.98]], "Hf": [[8.93, 10.42, 7.27], [2.74, 8.83, 6.13], [9.73, 0.11, 10.47], [1.38, 4.87, 6.57], [5.66, 0.84, 2.13], [4.09, 8.9, 3.04], [6.58, 3.71, 3.23], [2.33, 3.4, 9.64], [9.49, 4.49, 3.85], [0.93, 7.03, 3.85], [4.62, 6.39, 0.74], [5.8, 8.78, 6.38], [4.52, 1.51, 7.94], [4.32, 9.11, 9.32], [9.85, 7.41, 6.64], [7.1, 8.88, 1.39], [9.03, 1.56, 2.23], [0.66, 1.09, 4.68], [8.21, 5.39, 1.07], [2.16, 0.07, 1.02], [5.8, 3.81, 10.03]], "O": [[9.86, 5.37, 10.63], [1.25, 7.09, 6.09], [7.24, 1.62, 3.1], [6.69, 0.0, 0.67], [0.24, 1.19, 1.05], [6.44, 2.26, 8.82], [1.02, 6.84, 10.44], [2.58, 3.5, 2.88], [10.54, 2.73, 3.28], [2.22, 5.18, 8.49], [0.43, 3.26, 8.46], [5.91, 5.14, 7.02], [5.29, 0.18, 9.35], [3.85, 0.09, 2.13], [7.76, 7.25, 0.21], [0.13, 0.46, 8.67], [8.5, 3.56, 2.12], [2.67, 8.86, 1.47], [5.26, 4.6, 4.48], [6.13, 7.19, 5.16], [8.56, 6.03, 5.52], [3.54, 7.25, 10.0], [7.44, 0.85, 6.58], [5.43, 8.43, 0.29], [0.53, 9.4, 10.66], [4.83, 2.58, 3.07], [4.18, 7.41, 6.57], [7.67, 5.53, 3.23], [10.49, 5.69, 7.54], [4.42, 2.03, 6.01], [2.47, 1.77, 8.29], [0.2, 8.4, 2.42], [4.88, 7.16, 2.54], [4.19, 9.94, 7.36], [4.2, 3.31, 8.87], [7.8, 4.25, 10.09], [8.04, 3.34, 4.8], [2.7, 2.05, 0.66], [9.95, 1.5, 6.42], [5.37, 2.35, 0.7], [10.32, 8.88, 7.91], [10.05, 5.72, 2.34], [2.66, 10.3, 9.81], [1.48, 2.79, 5.87], [8.04, 8.83, 6.43], [1.72, 1.01, 3.05], [9.76, 0.17, 3.82], [6.02, 9.68, 2.89], [1.76, 6.42, 2.05], [6.07, 8.28, 8.37], [8.95, 10.02, 1.54], [1.05, 3.85, 0.66], [6.13, 4.78, 1.42], [0.44, 5.14, 4.72], [3.22, 5.02, 5.76], [2.17, 8.37, 8.21], [8.52, 1.63, 0.2], [4.44, 9.49, 4.98], [8.19, 6.33, 8.18], [8.4, 3.73, 7.31], [8.09, 8.15, 3.1], [10.09, 8.15, 4.72], [2.46, 8.26, 4.16], [8.19, 10.51, 9.12], [1.46, 10.57, 6.05], [3.74, 4.49, 0.4], [5.76, 5.87, 9.83]], "Zr": [[3.63, 3.28, 4.72], [9.5, 4.49, 8.91]]}}, "density": {"method": "The volume that VASP's r²SCAN+rVV10 gave after the learned potential's quench.", "known_error": "It was 4% from the measured density (root mean square) in 45 oxide glasses and dense films.", "g_per_cm3": 7.27}, "thermal_conductivity": {"method": "Calculated by the harmonic theory of Allen and Feldman, in r²SCAN+rVV10 without spin, by our plane-wave PAW DFT code. That relaxed the cell's atoms again at its volume, to 0.003 eV/Å, and found its force constants by perturbation theory, at 500 eV and Γ. They were interpolated to 4×4×4 wavevectors, with the long-ranged forces of the Born charges. A mode's diffusivity sums its couplings to the others by the heat flux, and we gave that sum's delta function a Gaussian's standard deviation of 1.2 meV, which is four spacings of the lower half of the modes. The modes have Bose–Einstein statistics, and the structure is frozen at every temperature. Anharmonicity, the long free paths of sound waves, any electrons' heat and a film's interfaces are left out.", "known_error": "It usually reads low, and it failed its check on films. For about 55 bulk oxide glasses at room temperature, it gave a median 0.8 of the measured value, and 0.65 to 1.1 for eight in ten. About a quarter of those were measured as diffusivities, which we multiplied by our own heat capacities. For 19 oxide and nitride films the median was 0.8 too, but that range was 0.5 to 1.6, and it predicted the changes between one laboratory's films no better than assuming none. In–Zn and In–Ga–Zn oxides read 0.45 to 0.75, and no oxide of Hf or Zr could be checked. Other temperatures are nearly unchecked, and the cold values can be much lower still, as Si₃N₄'s was at 100 K.", "at_300_k_w_per_m_k": 0.859, "along_x_y_and_z_at_300_k_w_per_m_k": [0.895, 0.852, 0.83], "by_temperature_w_per_m_k": {"100 K": 0.371, "150 K": 0.541, "200 K": 0.679, "250 K": 0.783, "300 K": 0.859, "400 K": 0.957, "500 K": 1.01, "600 K": 1.05}}, "dielectric_response": {"method": "Perturbation theory in r²SCAN+rVV10 by our DFT code, on a shifted 2×2×2 mesh, with the ions' part from the harmonic modes at Γ. One soft mode can dominate that part in a cell.", "known_error": "These weren't themselves checked against measurements. In 356 oxide cells both constants were a median 2% above those of a method in VASP, whose static constant erred by about 25% against measured oxides. That one was 1.6 to 1.8 times too high for five of nine films with much La or Zr, and only 0.4 to 0.6 of the four highest measured constants, those of Nb₂O₅, SrTa₂O₆, LaLuO₃ and a bismuth borate.", "electronic_dielectric_constant": 3.87, "static_dielectric_constant": 16.2, "mean_born_charges_e": {"Al": 2.99, "Hf": 4.79, "O": -2.27, "Zr": 4.89}}, "run_times": ["r²SCAN+rVV10 relaxation, perturbation theory with a field and Allen–Feldman sums in our DFT code (104 atoms): 764 s on 16 vCPUs (AMD EPYC)."]}